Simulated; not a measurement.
{"title": "Diffusion of Sb through V₂AlC, by Al vacancies", "series": ["Guests in V₂AlC, on the Al site", "Sb in conducting carbides, on a metal's site"], "method": "Plane-wave PAW DFT in our DFT code, in a neutral periodic cell of the ideal crystal, of fixed size, at 0 K, with no zero-point energy or spin–orbit coupling. The learned potential PET-OMat-S 1.0 proposed starting structures, and gives none of the values. r²SCAN relaxed them with quicker settings: a 2×2×2 k-mesh, a smearing of 0.2 eV, coarser grids, larger cores for a host's late metals, and plane waves that fade out around 390 eV. r²SCAN's energies are single points at those structures, on a 6×6×5 mesh (interpolated from a coarser one) with that cutoff at 390 eV and a search for lower electronic and magnetic states, and are extrapolated from a smearing of 0.1 eV to none. PBEsol, RPBE and optB86b-vdW gave single points on the coarse mesh, with spin only where r²SCAN has moments and with those structures stretched to each one's own lattice, and take r²SCAN's correction for the mesh.", "search": "The potential found 9 forms and tried 35 paths between them. r²SCAN then made 10 relaxations, screened the saddles that could matter by single points, and made 5 climbing-image elastic bands, from bent starts. No saddle's vibrations were calculated. The search allows one vacancy, within 5.7 Å of the guest, and at most one host atom on a wrong site, so it leaves out clusters of vacancies. This is diffusion through the perfect lattice, while in a real film grain boundaries are often much faster.", "definitions": "The migration barrier is the highest saddle of the lowest path found on which the guest can travel without end, over the defect's lowest form. The pair has to travel as a whole, so the vacancy must also get round the guest, or leave it and come back. A binding energy is positive where the two attract. The activation energies are the highest saddle over the lone guest on its site, with and without the cost of making the vacancy, and hold at low temperature while few guests are paired. But where a vacancy costs less than the binding energy, most guests on these sites are paired in equilibrium, so the one with equilibrium vacancies counts from the pair, and equals the migration barrier. Clusters aren't allowed for. A guest that prefers another sort of site has to pay that difference too. A removed host atom joins its own pure element (body-centred cubic V; face-centred cubic Al; diamond), so energies for different sites aren't for one equilibrium. A relaxation volume is by how much the defect would swell the crystal at a fixed shape (which the bulk modulus also assumes), and directions are on the conventional cell's three axes.", "known_errors": "Against measurements, the main method's activation energies with equilibrium vacancies, taken at a pure element's chemical potential or midway between the two and not at these records' narrower limits, were 51% off on average (2.25 eV, and at worst 101% too high, for Mo in MoSi₂) for 10 cases in TiC, ZrC, NbC, NiAl, MoSi₂, TiSi₂, CoSi₂ and TiN, and 9 were too high. That misses our mark for the values. The other functionals erred alike. The cell's size and the search's limits explain a part. The rest, which wasn't tested, is probably that real samples are off stoichiometry, and diffuse by clusters of defects or along boundaries. So diffusion in a real film may be many decades faster. The barrier wasn't checked apart from the other terms. In tests, a final mesh 1.6 times as dense moved 9 barriers by 0.01 eV on average (0.4% of their size, and 0.03 eV at most), and 21 vacancies' formation energies by 0.03 eV on average (1.4% of their size, and 0.13 eV at most). Cells of twice the size moved 14 barriers by 0.09 eV on average (3.0% of their size, and 0.39 eV at most), and 12 vacancies' formation energies by 0.07 eV on average (2.3% of their size, and 0.29 eV at most). VASP in our DFT code's place moved 7 barriers by 0.01 eV on average (0.3% of their size, and 0.02 eV at most), and 4 vacancies' formation energies by 0.01 eV on average (0.3% of their size, and 0.02 eV at most). The search can miss a lower path or form. Of 53 routes that a test searched again, twice as hard and with other potentials, 4 ended with a saddle or a resting form over 0.1 eV lower, and 2 with one that much higher, by up to 23% of the barrier. Binding energies are less sure in proportion. The denser mesh moved 7 of them by 0.03 eV on average (9% of their size, and 0.06 eV at most), and the larger cells moved 10 by 0.04 eV (10%, and 0.14 eV at most).", "host": {"name": "V₂AlC", "structure": "layered MAX phase", "space_group": "P6_3/mmc (194)", "r²SCAN lattice constants, Å": [2.886, 2.886, 13.119], "r²SCAN bulk modulus, GPa": 185, "supercell": "128 sites, at least 11.54 Å from their images", "formation energy, eV per atom": {"r²SCAN": -0.62, "PBEsol": -0.58, "RPBE": -0.56, "optB86b-vdW": -0.57}}, "values": {"migration barrier, eV": {"r²SCAN": 0.91, "PBEsol": 0.88, "RPBE": 0.83, "optB86b-vdW": 0.84}, "vacancy's formation energy, eV": {"against pure Al": {"r²SCAN": 2.98, "PBEsol": 2.94, "RPBE": 2.66, "optB86b-vdW": 2.86}}, "activation energy with equilibrium vacancies, eV": {"against pure Al": {"r²SCAN": 3.3, "PBEsol": 3.3, "RPBE": 2.98, "optB86b-vdW": 3.19}}, "binding energy of the lowest pair, eV": {"r²SCAN": 0.59, "PBEsol": 0.52, "RPBE": 0.51, "optB86b-vdW": 0.51}, "activation energy at a fixed concentration of vacancies, eV": {"r²SCAN": 0.32, "PBEsol": 0.35, "RPBE": 0.32, "optB86b-vdW": 0.32}, "r²SCAN binding energy of a pair 5.0 Å apart, partly with the quicker settings, eV": 0.2, "the path's highest hop that moves the guest": {"in which": "the guest moves 2.51 Å", "its top over the lowest pair, eV": {"r²SCAN": 0.58, "PBEsol": 0.58, "RPBE": 0.53, "optB86b-vdW": 0.55}}, "directions": "That barrier is for travel within the (0 0 1) plane or any equivalent. No way in all three dimensions was established. A vacancy that goes further than 5.7 Å from the guest wasn't tried, and might open more directions at that barrier.", "agreement": "r²SCAN, PBEsol, RPBE and optB86b-vdW put the migration barrier from 0.83 to 0.91 eV, a spread of 9% of r²SCAN's value."}, "rates": {"about": "Each is log₁₀ of a rate in s⁻¹, as ν exp(−E/kT) with that functional's energy. ν is 4.4 THz, the frequency in a sine-shaped well of the limiting hop's r²SCAN height, length and mass. That leaves out the entropy and the number of equivalent hops, which can add two or more decades, and an error of 0.1 eV is 0.75 decades at 400 °C.", "one pair's passages over the highest saddle": {"100 °C": {"r²SCAN": 0.4, "PBEsol": 0.8, "RPBE": 1.4, "optB86b-vdW": 1.4}, "400 °C": {"r²SCAN": 5.8, "PBEsol": 6.1, "RPBE": 6.4, "optB86b-vdW": 6.4}, "800 °C": {"r²SCAN": 8.4, "PBEsol": 8.5, "RPBE": 8.7, "optB86b-vdW": 8.7}}}, "the lowest form, in r²SCAN": {"form": "The guest is on a site of Al, 0.19 Å from its centre. Empty site: Al (2.7 Å from the guest).", "guest's nearest atoms' distances, Å": {"V": [2.68, 2.68, 2.73, 2.73, 2.82, 2.83], "Al": [2.89, 2.89, 3.04, 3.06, 3.15]}, "guest's moment, μB": 0.0, "relaxation volume, Å³": 3.3, "atoms around the guest (x y z from it, Å)": "V 1.27 0.87 2.20; V 1.27 0.87 -2.20; V -0.18 -1.66 2.16; V -0.18 -1.66 -2.16; V -1.63 0.85 -2.14; V -1.64 0.85 2.14; Al 1.32 2.57 0.00; Al 1.35 -2.56 0.00; Al -1.67 -2.54 0.00; Al -1.66 2.58 0.00; Al -3.15 0.00 0.00"}, "the highest saddle, in r²SCAN": {"on a hop in which": "an atom of Al moves 2.92 Å", "that atom's nearest atoms' distances, Å": {"Al": [2.43], "V": [2.57, 2.57, 2.86, 2.86, 2.86, 2.86], "Sb": [2.74]}, "guest's nearest atoms' distances, Å": {"V": [2.72, 2.72, 2.77, 2.77, 2.77, 2.77], "Al": [2.74, 2.97, 2.97, 3.09, 3.09]}, "guest's moment, μB": 0.0, "relaxation volume, Å³": 4.6, "atoms around the guest (x y z from it, Å)": "V 1.31 0.76 2.26; V 1.31 0.76 -2.26; Al 2.38 1.37 0.00; V -0.11 -1.74 2.15; V -1.57 0.77 2.15; V -0.11 -1.74 -2.15; V -1.57 0.77 -2.15; Al 1.42 -2.60 0.00; Al -1.54 2.53 0.00; Al -1.62 -2.63 0.00; Al -3.09 -0.08 0.00"}, "path": {"about": "Energies here are r²SCAN's with the quicker settings, over form A, which is the lowest with the final ones. These hops can be repeated without end, and each round advances the guest by 2.5 Å along [2 1 0] on average.", "forms": {"A": {"energy, eV": 0.0, "form": "The guest is on a site of Al, 0.19 Å from its centre. Empty site: Al (2.7 Å from the guest)."}, "B": {"energy, eV": 0.39, "form": "The guest is on a site of Al, 0.02 Å from its centre. Empty site: Al (5.0 Å from the guest)."}}, "hops": [{"from": "A", "to": "B", "in which": "an atom of Al moves 2.62 Å", "top, eV": 0.84}, {"from": "B", "to": "A", "in which": "an atom of Al moves 2.62 Å", "top, eV": 0.84}, {"from": "A", "to": "A", "in which": "an atom of Al moves 2.92 Å", "top, eV": 0.91}, {"from": "A", "to": "A", "in which": "the guest moves 2.51 Å", "top, eV": 0.58}]}, "run_times": ["r²SCAN relaxation of the perfect supercell, in our DFT code (128 atoms): 65 s on 16 vCPUs (AMD EPYC).", "r²SCAN single points at the full cutoff, on the fine mesh with a search for lower electronic states, and on the coarse mesh, in our DFT code, 2 runs (127 to 128 atoms): 809 to 1,558 s each on 16 vCPUs (AMD EPYC).", "single points in PBEsol, RPBE, optB86b-vdW, in our DFT code, 2 runs (127 to 128 atoms): 161 to 207 s each on 8 vCPUs (AMD EPYC).", "relaxations of a reference crystal or molecule in each functional, in our DFT code, 10 runs (1 to 8 atoms): 4 to 56 s each on 8 vCPUs (AMD EPYC, Intel Xeon).", "a search for forms and paths with the learned potential PET-OMat-S 1.0, which only proposes structures (127 atoms): 325 s on 8 vCPUs (AMD EPYC).", "a stretch of the search for the lowest path, which is many r²SCAN relaxations and elastic bands, in our DFT code (127 atoms): 95 s on one H100.", "r²SCAN single points at the full cutoff, on the fine mesh with a search for lower electronic states, and on the coarse mesh, in our DFT code, 6 runs (127 to 128 atoms): 40 to 69 s each on one H100.", "single points in PBEsol, RPBE, optB86b-vdW, in our DFT code, 2 runs (127 to 128 atoms): 11 to 29 s each on one H100.", "a search for single sites' forms with the learned potential PET-OMat-S 1.0, which only proposes structures, 2 runs (127 to 128 atoms): 67 to 288 s each on 4 vCPUs (AMD EPYC).", "r²SCAN relaxations of one site, in our DFT code, 2 runs (127 to 128 atoms): 84 to 174 s each on 8 vCPUs (AMD EPYC, AMD EPYC 9755)."]}